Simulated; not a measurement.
{"formula": "Cs3NaCe3Te8", "space_group": "R-3m", "property": "Bader charges", "method": {"name": "r²SCAN+rVV10, with Bader's analysis of the density", "program": "our DFT code", "known_error": "In our tests on over 100 crystals, our DFT code's and VASP's mean charges of an element differed by 0.01 e in the median, and by about 0.3 e at most, in perchlorates, where our DFT code's match a calculation with all the electrons."}, "notes": ["A Bader charge is not an oxidation state: in a salt it's usually smaller, and in an alloy it also counts how the atoms share the space.", "Our own script averages the atoms' charges, and gives any maximum of the density on a bond between two like atoms of a non-metal or metalloid to those atoms.", "The values leave out spin–orbit coupling.", "The remaining notes are on the crystal's structure and ground state.", "r²SCAN leaves the 4f electron of trivalent Ce at the Fermi level, which can make an insulator a metal. A partly filled 4f shell has several states in r²SCAN, and a calculation can end in one that is up to 0.1 eV per atom above the lowest.", "With spin–orbit coupling a gap in r²SCAN+rVV10 is usually too narrow, so it needn't be nearer the real one than the gap without."], "caution": "The crystal's structure or ground state is in some doubt; see the notes after the results.", "structure": {"cell": {"a": 9.097, "c": 26.503}, "sites": [["Cs", "9d", 0.5, 0, 0.5], ["Na", "3a", 0, 0, 0], ["Ce", "9e", 0.5, 0, 0], ["Te", "6c", 0, 0, 0.2688], ["Te", "18h", 0.1565, 0.8435, 0.6028]], "relaxed_in": "r²SCAN+rVV10", "starting_structure": "a calculated one from the Alexandria database"}, "values": {"mean_charges_e": {"Cs": 0.78, "Na": 0.85, "Ce": 1.7, "Te": -1.04}, "mean_basin_volumes_Å3": {"Cs": 41.3, "Na": 10.3, "Ce": 21.5, "Te": 51.6}}, "ground_state": {"method": "r²SCAN+rVV10", "program": "our DFT code", "energy_above_hull_meV_per_atom": 128, "magnetic_order": "none"}, "notes_on_the_results": {"notes": ["The basins leave out 3% of the cell, where the density is under 0.001 electrons per bohr³.", "The remaining notes are on the crystal's structure and ground state.", "In r²SCAN+rVV10, a gap as narrow as this crystal's is often half the real one, or less.", "Its Ce comes out tetravalent, with no moment, which is doubtful in a compound without N, O, F or Cl: in our tests Ce was trivalent in all 30 such compounds that had a gap and a measured structure, though most of their formulas ask for that. So the real crystal, if it exists, may have moments on Ce, and then a narrower gap or none, whatever the method's usual error."]}, "run_times": {"this_property": ["Our DFT code, r²SCAN+rVV10 single point with Bader charges (15 atoms, 4×4×4 k-mesh): 3.8 min on 4 vCPUs (Intel Xeon)."]}}